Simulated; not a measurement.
{"property": "adsorption energy beyond DFT", "adsorbate": "O", "adsorbate_name": "oxygen atom", "adsorbate_formula": "O", "surface": "α-cristobalite SiO₂(101) with 4.9 single silanols per nm²", "series": ["Adsorption of single atoms on α-cristobalite SiO₂(101) with 4.9 single silanols per nm², changing the element", "Adsorption of OHx on α-cristobalite SiO₂(101) with 4.9 single silanols per nm², changing the number of H", "Adsorption of O on hydroxylated crystalline oxides, changing the oxide", "Adsorption of O on hydroxylated SiO₂, changing its form and face", "Adsorption of O on the metals, nitrides and oxides that meet in selective deposition, changing the surface", "Adsorption of O on α-cristobalite SiO₂(101), changing how the surface is ended"], "definition": "The energy of the slab with one adsorbate, less those of the relaxed clean slab and the free adsorbate, so that a negative one means binding. It has no zero-point, thermal or spin–orbit term.", "slab": "The slab was cut from the bulk crystal, with two sheets of tetrahedra. Its lowest layers are held at the bulk's places, and their cut bonds are capped with H. Its top was annealed with the learned potential PET-MAD-S 1.6, and r²SCAN+rVV10 then chose among several forms. Its cell has 64 O, 32 Si and 16 H, and one adsorbate on one side, which is 0.61 per nm².", "structures": "A value beyond DFT is from single points on r²SCAN+rVV10's lattice and structures, and not at its own minimum. The structure with the adsorbate is the lowest found in which it stays whole, from poses that learned potentials proposed. It is bonded to 1 O and 1 Si of the surface. Within the slab 1 Si–O bond opened.", "methods": {"RPA": "Exact exchange and the RPA's correlation on PBEsol's orbitals, with PAW, cutoffs of 570 eV for the orbitals and 200 eV for the response, and the DFT code's own corrections for that cutoff and for the mesh. It takes the whole slab, without spin, in a cell 20 Å high, with the Γ point, and the free adsorbate in a box, spin-polarised, with 2 unpaired electrons. rSE adds renormalised single excitations.", "CCSD(T)-corrected": "The slab's value in RPA+rSE, plus CCSD(T)'s less RPA+rSE's on the slab's atoms that lie round the adsorbate, which are cut alike from the clean slab. With H on their 17 cut bonds they make the cluster H18O11Si9. CCSD(T) is MP2, extrapolated from triple- and quadruple-zeta sets with half of the counterpoise correction, plus its difference from MP2 in the smaller set, with frozen cores, frozen natural orbitals and a tolerance of 1 meV. The sets are correlation-consistent, with diffuse functions on O. The cluster's RPA is extrapolated like its MP2, and its functionals take the larger set. The free adsorbate's MP2 and CCSD(T) start from restricted open-shell orbitals.", "the functionals": "Plane-wave PAW DFT, with a dipole correction and Gaussian smearing of 0.01 eV, extrapolated to none. r²SCAN+rVV10 relaxed the slabs at a cutoff of 570 eV with the Γ point. rev-vdW-DF2, RPBE-D3, HSE06-D3 and ωB97M-V are self-consistent single points on those structures, at 510 eV (570 for ωB97M-V). D3 is the dftd3 library's, with zero damping for RPBE and Becke–Johnson damping for HSE06. The free adsorbate is in a box, at Γ. The DFT code's cutoffs are the middle of a smooth edge, and its single points have its search for lower electronic states. The slab's runs have no spin, and that with the adsorbate was tested for a magnetic state."}, "known_errors": {"beyond DFT": "This sort of face and adsorbate is unchecked against measurements. Against 14 measured energies of small molecules on hydroxylated silica, CCSD(T)-corrected erred by 0.43 eV (79%) on average, nearly all by binding too strongly, which missed our marks; r²SCAN+rVV10 erred by 0.51 eV (95%) in the same cases. All but one set a powder against the best site of one patch of glass, which is a hollow or a strained Si. In tests of convergence alone, a finer mesh or a higher response cutoff moved the RPA by 0.01 eV (1%) on average. A larger cluster moved the corrected value by 0.01 eV (1%). It also keeps the difference between RPA+rSE in plane waves and in Gaussians, which was 0.02 eV (2%) on average and 0.09 eV at most.", "the functionals": "Against 14 measured energies of small molecules on hydroxylated silica, r²SCAN+rVV10 failed our check. It missed them by 0.51 eV on average (95% of their mean), mostly binding too strongly, and changes between like cases by 0.30 eV (326%). The other methods' errors in the energies were 83% in rev-vdW-DF2, 78% in RPBE-D3, 101% in HSE06-D3 and 93% in ωB97M-V. All but one of those cases set a powder against the best site of a small patch of glass, which has deep hollows and strained Si. They leave out additions across a Si–O bond, by a rule made after the first results. On quartz, the one crystal, r²SCAN+rVV10's error was 5%. None of those adsorbates was a radical or a reactive fragment. In 76 adsorptions of molecules on silicon and, less often, its oxide and nitride, mostly weak ones, the mean differences from our values corrected to CCSD(T) were 8% (0.05 eV) for r²SCAN+rVV10, 10% for rev-vdW-DF2, 12% for ωB97M-V, 15% for RPBE-D3 and 17% for HSE06-D3. In 70 random cases, two searches that were at least as thorough as this one differed by over 0.05 eV in five (by up to 1.2 eV, or about 50%), and in a sixth only one of them found a minimum with the molecule whole. So a lower structure is missed in a few per cent or more. In 25 cases, 1.3 to 2 times the area moved the energy by 0.02 eV on average (1%), and 0.19 at most. In 27 cases on nine crystalline faces, a slab half as thick again moved it by 0.01 eV on average (1%) and 0.08 at most, but on rutile TiO₂(110) the thickness moved it by up to 0.3 eV (12%)."}, "notes": ["In r²SCAN+rVV10 the search also met a lower product of a reaction, so the whole adsorbate is at best metastable."], "adsorption_energy_eV": {"CCSD(T)-corrected": -1.04, "RPA+rSE": -1.1, "RPA": -0.84, "r²SCAN+rVV10": -1.16, "rev-vdW-DF2": -1.52, "RPBE-D3": -1.08, "HSE06-D3": -0.95, "ωB97M-V": -1.04}, "agreement": "All the methods agree on the sign.", "by_how_much_each_binds_more_than_that_CCSD(T)_value_percent": {"RPA+rSE": 6, "RPA": -19, "r²SCAN+rVV10": 12, "rev-vdW-DF2": 46, "RPBE-D3": 4, "HSE06-D3": -9, "ωB97M-V": 0}, "parts_of_RPA+rSE_eV": {"without_correlation": 2.16, "RPA_correlation": -3.0, "single_excitations": -0.26}, "the_cluster": {"adsorption_energy_on_it_alone_eV": {"r²SCAN+rVV10": -1.14, "ωB97M-V": -1.04, "Hartree–Fock": 1.63, "MP2": -1.17, "RPA": -0.76, "RPA+rSE": -1.03, "CCSD(T)": -0.97}, "the_slab's_CCSD(T)_value_with_r²SCAN+rVV10_in_place_of_RPA+rSE_eV": -0.98, "whole_counterpoise_correction_of_extrapolated_MP2_eV": 0.032, "largest_T1_diagnostic": 0.016, "structure": {"about": "In Å, with z along the outward normal. The cluster's last 17 H are its caps.", "adsorbate": ["O 0.00 0.00 0.00"], "cluster": ["Si -2.14 0.85 -4.36", "O -2.42 0.23 -2.89", "O 1.42 -2.89 -2.84", "O 1.79 1.34 -1.61", "Si -2.90 -3.59 -1.93", "Si 2.56 2.74 -1.83", "O -3.90 -2.38 -1.58", "Si -1.92 0.44 -1.37", "Si 1.94 -2.71 -1.32", "O -0.51 -0.42 -1.33", "O 2.17 -1.16 -0.94", "O -1.63 1.99 -1.05", "Si -2.43 3.38 -0.86", "Si 1.59 0.25 -0.41", "O -1.73 -3.60 -0.81", "Si -4.19 -1.28 -0.43", "Si -0.40 -4.44 -0.44", "O -2.98 -0.21 -0.34", "O 0.87 -3.45 -0.36", "O 2.18 0.76 0.99", "H 3.14 0.85 1.13", "H -1.98 -0.26 -5.34", "H -3.33 1.64 -4.75", "H -0.94 1.72 -4.33", "H 1.53 -2.55 -3.73", "H -2.29 -3.38 -3.27", "H -3.63 -4.89 -1.96", "H 3.07 2.88 -3.22", "H 1.64 3.88 -1.56", "H 3.68 2.84 -0.87", "H 3.27 -3.35 -1.14", "H -1.95 4.38 -1.85", "H -3.86 3.09 -1.12", "H -2.23 3.93 0.51", "H -5.43 -0.53 -0.74", "H -4.48 -1.95 0.87", "H -0.19 -5.49 -1.47", "H -0.74 -5.06 0.86"]}}, "run_times": ["r²SCAN+rVV10 and ωB97M-V on capped clusters or the free adsorbate, in a quadruple-zeta basis, in the DFT code (39 atoms): 10 s on one H100.", "r²SCAN+rVV10 and ωB97M-V on capped clusters or the free adsorbate, in a quadruple-zeta basis, in the DFT code (1 atoms): 3 s on 16 vCPUs (AMD EPYC).", "MP2 on capped clusters or the adsorbate, in triple- and quadruple-zeta bases, in the DFT code (1 atoms): 172 s on one H200.", "MP2 on capped clusters or the adsorbate, in triple- and quadruple-zeta bases, in the DFT code (1 atoms): 3 s on 16 vCPUs (AMD EPYC).", "the RPA on PBEsol's orbitals, for capped clusters or the adsorbate, in triple- and quadruple-zeta bases, in the DFT code (1 atoms): 119 s on one H100.", "the RPA on PBEsol's orbitals, for capped clusters or the adsorbate, in triple- and quadruple-zeta bases, in the DFT code (1 atoms): 3 s on 16 vCPUs (AMD EPYC).", "CCSD(T) on capped clusters or the free adsorbate, in a triple-zeta basis, in the DFT code (39 atoms): 35 s on one H200.", "CCSD(T) on capped clusters or the free adsorbate, in a triple-zeta basis, in the DFT code (1 atoms): 2 s on 16 vCPUs (AMD EPYC).", "the RPA on PBEsol's orbitals, in the DFT code, 2 runs (112 to 113 atoms): 59 to 66 s each on one H200.", "the RPA on PBEsol's orbitals, in the DFT code (1 atoms): 11 s on one H100."]}